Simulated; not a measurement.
{"formula": "CdSnP2", "space_group": "I-42d", "property": "relaxed structure and ground state", "method": {"name": "rVV10", "program": "VASP 6.6.1", "in_general": "The crystal is relaxed with density functional theory in VASP, a plane-wave PAW code, using rVV10, a nonlocal van der Waals functional, with spin. DFT starts from a learned potential's guess (PET-MAD or PET-OMat) where that lies near the starting structure, and from the starting structure too where the guess goes far. A few collinear magnetic orders are tried wherever a moment survives, and the relaxation keeps the starting symmetry unless such an order lowers it. All this is at 0 K, for perfectly ordered crystals, without zero-point energy, spin–orbit coupling or a Hubbard U. VASP gives the energies, forces and stresses, and our own optimiser moves the atoms and the cell, with the stress corrected for the finite cutoff."}, "values": {"volume_Å3_per_atom": 26.49, "density_g_per_cm3": 4.59, "formation_energy_eV_per_atom": -0.109, "band_gap_eV": 0.0, "magnetic_order": "none"}, "structure": {"cell": {"a": 6.002, "c": 11.767}, "sites": [["Cd", "4a", 0, 0, 0], ["Sn", "4b", 0, 0, 0.5], ["P", "8d", 0.2555, 0.25, 0.125]], "relaxed_in": "rVV10", "starting_structure": "a calculated one from the Materials Project", "before_relaxation": {"space_group": "I-42d", "cell": {"a": 5.931, "c": 11.618}, "sites": [["Cd", "4a", 0, 0, 0], ["Sn", "4b", 0, 0, 0.5], ["P", "8d", 0.2582, 0.25, 0.125]]}}, "notes_on_the_results": {"notes": ["Relaxed CdSnP₂: space group I-42d, 8 atoms in the primitive cell, 26.49 Å³ per atom, 4.59 g/cm³", "Neighbours: Cd has 4 P at 2.60 Å [CdP₄ tetrahedron]. Sn has 4 P at 2.56 Å [SnP₄ tetrahedron]. P has 2 Sn at 2.56 Å and 2 Cd at 2.60 Å.", "Formation energy: −0.109 eV per atom, from hcp Cd (space group P6_3/mmc), grey Sn (space group Fd-3m) and black P (space group Cmce; measured enthalpies start from red P or else from white P, which lies higher).", "Magnetism: no moments survive from a start with parallel spins.", "Band gap (rVV10): none, or under 0.05 eV, as the valence and conduction bands touch or nearly do. The density of states at the Fermi level, averaged over about 0.1 eV, is under 0.02 per eV per atom."]}, "run_times": {"this_calculation": ["VASP, rVV10 single point, 2 runs (8 atoms): 44 s (3×3×3 k-mesh, spin-polarised, light settings) and 50 s (245 k-points) on 16 vCPUs.", "The learned potential PET-OMat, finite-difference Hessian to precondition DFT's relaxation (8 atoms): 12 s on 4 vCPUs (AMD EPYC).", "VASP, rVV10 relaxation (8 atoms, 5×5×5 k-mesh, 3 steps): 1.9 min on 16 vCPUs (AMD EPYC).", "VASP, rVV10 single point with band energies (8 atoms, 200 k-points, bands at 256 k-points): 3.5 min on 16 vCPUs (AMD EPYC).", "Together these used 1.9 vCPU-hours."]}}